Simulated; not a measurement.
{"formula": "CaY8", "space_group": "I4/mmm", "property": "relaxed structure and formation energy", "method": {"name": "r²SCAN", "program": "dft", "known_error": "On alloys and other crystals with few anions or none in our tests, it missed measured formation enthalpies by 0.05 eV per atom and volumes by 1.5% on average. Its competing phases and elements may have used any of our builds. Put on one zero, their energies agreed within 0.13 meV per atom in nine of ten, but about one magnetic run in fifty ended in another state."}, "notes": ["A learned potential took the relaxation's first steps, and DFT finished it. No distortion of lower symmetry was looked for, except any that an order of spins or orbitals brings, so the crystal may be unstable against one.", "The hull is built from a list of measured and predicted phases of these elements, in the same method. Most of those were relaxed by a learned potential and then loosely by DFT, which in a few left the potential's cell as it was.", "In our tests the cohesive energies of 22 transition metals missed by 0.4 eV per atom on average, and a compound carries its elements' errors in proportion.", "The states at the Fermi level are averaged over about 0.1 eV.", "A label such as Y1 counts that element's sites, in the structure's order.", "The formation energy is relative to fcc Ca and hcp Y (ferromagnetic in r²SCAN, unlike the real metal; the moments lower that metal by about 40 meV per Y atom).", "Our list of phases has no other structure of this formula, so none was compared.", "r²SCAN can give a metal moments that are too large, or that the real one lacks, and can choose the wrong order."], "caution": "Some of these results are doubtful; see the notes after them.", "values": {"formation_energy_eV_per_atom": 0.091, "energy_above_hull_meV_per_atom": 91, "cohesive_energy_eV_per_atom": 3.8, "band_gap_eV": 0.0, "states_at_fermi_level_per_eV_per_atom": 1.0, "unenhanced_sommerfeld_coefficient_mJ_per_K2_per_mol_of_atoms": 2.37, "density_g_per_cm3": 4.0, "volume_Å3_per_atom": 34.66, "magnetic_order": "antiferromagnetic", "kind_of_order_is_decided_in_this_method": false, "net_moment_μB_per_formula_unit": 0.0, "dimensions_of_bonding": 3, "is_polar": false, "nearest_neighbours_Å": {"Y–Y": 3.51, "Ca–Y": 3.72}, "neighbours": {"Ca": "12 Y (4 at 3.72 and 8 at 3.74 Å) [cuboctahedron]", "Y1": "10 Y at 3.51 to 3.82 Å and 2 Ca at 3.74 Å [cuboctahedron]", "Y2": "11 Y at 3.54 to 3.69 Å and 1 Ca at 3.72 Å [cuboctahedron]"}, "lowest_mixture_of_other_formulas": [{"formula": "Y", "share_of_atoms": 0.889}, {"formula": "Ca", "share_of_atoms": 0.111}], "energy_above_that_mixture_meV_per_atom": 91}, "structure": {"cell": {"a": 10.976, "c": 5.179}, "sites": [["Ca", "2a", 0, 0, 0], ["Y", "8h", 0.3262, 0.3262, 0], ["Y", "8i", 0.3386, 0, 0]], "relaxed_in": "r²SCAN", "before_relaxation": {"source": "a guess, made by putting other elements into a known structure and scaling its cell", "space_group": "I4/mmm", "cell": {"a": 10.787, "c": 5.115}, "sites": [["Ca", "2a", 0, 0, 0], ["Y", "8h", 0.326, 0.326, 0], ["Y", "8i", 0.336, 0, 0]]}}, "notes_on_the_results": {"notes": ["The magnetic order is undecided, since the runs disagree on how the lowest states rank.", "In its magnetic order, a distortion strains the crystal by up to 2.5%, which is averaged out in the structure that is given."]}, "run_times": {"relaxation_and_ground_state": ["The learned potential PET-MAD, first guess at the structure, which DFT may not use (9 atoms): 16 s on 4 vCPUs (AMD EPYC).", "r²SCAN single point, 7 runs (9 atoms): from 12 s (160 k-points, light settings) to 95 s (160 k-points, spin-polarised, light settings) on 4 vCPUs (AMD EPYC), summing to 5.4 min.", "r²SCAN single point, 14 runs (spin-polarised): from 16 s (9 atoms, 320 k-points) to 4.1 min (36 atoms, 192 k-points) on 16 vCPUs (AMD EPYC), summing to 18 min.", "r²SCAN relaxation, 3 runs (spin-polarised, 5 steps): from 30 s (9 atoms, 160 k-points) to 7.2 min (36 atoms, 30 k-points) on 16 vCPUs (AMD EPYC), summing to 8.8 min.", "r²SCAN single point with band energies (18 atoms, 384 k-points, bands at 84 k-points, spin-polarised): 2.1 min on 16 vCPUs (AMD EPYC).", "Together these used 8.0 vCPU-hours."]}}